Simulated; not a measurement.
{"formula": "GaAl7N8", "space_group": "Cm", "property": "a dopant's or impurity's charge states, levels and formation energy", "of": {"defect": "Hf on Ga's site"}, "series": ["Guests on Ga's site in GaAl7N8 (Cm)", "Hf on Ga's site in different crystals"], "results": {"r²SCAN": {"method": {"name": "r²SCAN supercell at one k-point, searched from several starting structures in PBEsol, corrected for its size, and set against HSE06's band edges, with the energies of the states that are stable or nearly so from a larger supercell of 128 atoms", "program": "VASP 6.6.1 for the supercells and the alignment of the band edges, and our DFT code for the host's permittivities, gap in HSE06 and competing phases, with our own scripts for the search, the relaxations and the size correction", "known_error": "As it's run here, against 33 measured levels of 4d and 5d metals on a site (21 in Si or Ge), this method was 0.18 eV off on average, or 14% of the gap (35% at worst), and mostly too high, where guessing mid-gap is 26% off. Any that it didn't find in the gap (5) count as at its edge. That passed our mark. As it's run here, 16 levels of single donors were 0.12 eV from measured ones on average, or 39% of their mean depth. It gave no value for 4 more, which may be the harder ones. The tests of the method as it's run here weren't blind: the calculation, and our rules for which values count, were refined after results on those cases had been seen, though nothing was fitted to them. With earlier builds and no larger supercell, a blind test missed our pass mark on 20 donors, whose depths were 0.15 eV from measured ones on average (75% of the mean depth). Formation energies were checked only for 8 interstitial 3d metals in Si, and were 0.43 eV (16%) from measured ones on average, and mostly too low.", "formation_energies": "They are VASP's, all raised by 0.15 eV, which is our DFT code's difference from it on single points at a charge of +1, each with its own elements. That is because VASP's PAW files here are lighter."}, "values": {"host_band_gap_in_HSE06_eV": 5.23, "stable_charges": [1, 0], "further_charges_may_be_stable": true, "transition_levels": [{"charges": "+1/0", "rests_on": "the carrier's orbital in the distorted cell without it, which avoids self-interaction", "above_valence_band_eV": 4.58, "below_conduction_band_eV": 0.65, "kind": "electron localised at the defect"}], "formation_energy_with_fermi_level_at_valence_band_top_eV": {"+1": -1.46, "0": 3.12, "-1": 8.87, "-2": 14.56}, "formation_energy_with_fermi_level_in_mid_gap_eV": 1.16, "growth_for_these_energies": {"favours_the_defect": "most", "chemical_potentials_from_elements_at_0_K_eV": {"Hf": -2.63, "Ga": 0.0}, "in_equilibrium_with": ["elemental Ga", "solid GaN from the Materials Project", "solid Hf₃N₄ from the Materials Project"]}, "unpaired_electrons": {"+1": 0, "0": 1}, "capture_of_a_carrier": {"charge_before": 0, "captures": "hole", "zero_phonon_line_eV": 4.58, "relaxation_energy_eV": 0.72, "mean_phonon_energy_meV": 80, "huang_rhys_factor": 9.0, "classical_barrier_to_nonradiative_capture_eV": 5.16, "emission_peak_if_radiative_eV": 3.86, "emission_width_at_300_K_eV": 0.59}}, "bader_charges": {"method": "Bader's partition of r²SCAN's density in our DFT code, on VASP's structures and spins, in units of e. They are usually much smaller than formal charges.", "by_the_cell's_charge": {"+1": {"guest": 2.34, "atom_that_it_replaces": 1.65, "nearest_neighbours": [{"element": "N", "count": 4, "mean_charge": -2.27, "in_the_perfect_crystal": -2.29}]}}}, "second_code": {"method": "Our DFT code repeated the stable states in r²SCAN as single points on VASP's structures and spins, with its own PAW files and its own energies of the elements. It then searched each for a lower electronic state, with the spin free and the atoms held. The structures, the band edges, any change in a larger supercell and any hydrogen-like estimate are taken from the first calculation, so those aren't checked. For a localised carrier only the closed shell at its structure was repeated, since its energy is taken from that.", "levels_above_valence_band": {"(+1/0)": {"VASP_eV": 4.58, "dft_eV": 4.57, "difference_as_percent_of_the_gap": -0.2}}, "formation_energy_from_the_elements_in_mid_gap": {"VASP_eV": -1.62, "dft_eV": -1.47, "difference_as_percent": 9.4}, "search_by_charge": {"+1": "It found no state more than 0.05 eV lower."}}}, "HSE06": {"method": {"name": "HSE06 supercell at one k-point, with the atoms relaxed from where r²SCAN left them after a search in PBEsol, and corrected for its size, with r²SCAN's changes of energy in a larger supercell of 128 atoms", "program": "Our DFT code, after the semilocal runs in VASP 6.6.1, with our own scripts for the search, the relaxations and the size correction", "known_error": "As it's run here, against 33 measured levels of 4d and 5d metals on a site (21 in Si or Ge), this method was 0.12 eV off on average, or 10% of the gap (32% at worst), and mostly too high, where guessing mid-gap is 26% off. Any that it didn't find in the gap (6) count as at its edge. That passed our mark. As it's run here, 19 levels of single donors were 0.10 eV from measured ones on average, or 32% of their mean depth. It gave no value for 1 more, which may be the harder ones. The tests of the method as it's run here weren't blind: the calculation, and our rules for which values count, were refined after results on those cases had been seen, though nothing was fitted to them. With an earlier build of VASP, no larger supercell and the atoms held, a blind test missed our pass mark on 20 donors, whose depths were 0.13 eV from measured ones on average (59% of the mean depth)."}, "values": {"host_band_gap_eV": 5.23, "stable_charges": [1, 0], "further_charges_may_be_stable": true, "transition_levels": [{"charges": "+1/0", "above_valence_band_eV": 4.82, "below_conduction_band_eV": 0.41}], "capture_of_a_carrier": {"charge_before": 0, "captures": "hole", "zero_phonon_line_eV": 4.82, "relaxation_energy_eV": 1.07, "mean_phonon_energy_meV": 74, "huang_rhys_factor": 14.4, "classical_barrier_to_nonradiative_capture_eV": 3.3, "emission_peak_if_radiative_eV": 3.75, "emission_width_at_300_K_eV": 0.7}}}, "DD-RSH-CAM": {"method": {"name": "DD-RSH-CAM supercell at one k-point, with the atoms relaxed from where r²SCAN left them after a search in PBEsol, and corrected for its size, with r²SCAN's changes of energy in a larger supercell of 128 atoms", "program": "Our DFT code, after the semilocal runs in VASP 6.6.1, with our own scripts for the search, the relaxations and the size correction", "known_error": "As it's run here, against 31 measured levels of 4d and 5d metals on a site (21 in Si or Ge), this method was 0.17 eV off on average, or 13% of the gap (32% at worst), and mostly too high, where guessing mid-gap is 25% off. Any that it didn't find in the gap (6) count as at its edge. That passed our mark. It gave no value for 2 more. As it's run here, 20 levels of single donors were 0.15 eV from measured ones on average, or 50% of their mean depth, and mostly too deep. The tests of the method as it's run here weren't blind: the calculation, and our rules for which values count, were refined after results on those cases had been seen, though nothing was fitted to them. With an earlier build of VASP, no larger supercell and the atoms held, a blind test missed our pass mark on 17 donors, whose depths were 0.19 eV from measured ones on average (79% of the mean depth)."}, "values": {"host_band_gap_eV": 5.99, "stable_charges": [1, 0, -1], "further_charges_may_be_stable": true, "transition_levels": [{"charges": "+1/0", "above_valence_band_eV": 5.41, "below_conduction_band_eV": 0.57}, {"charges": "0/-1", "above_valence_band_eV": 5.95, "below_conduction_band_eV": 0.04}], "capture_of_a_carrier": {"charge_before": 0, "captures": "hole", "zero_phonon_line_eV": 5.41, "relaxation_energy_eV": 1.1, "mean_phonon_energy_meV": 75, "huang_rhys_factor": 14.7, "classical_barrier_to_nonradiative_capture_eV": 4.22, "emission_peak_if_radiative_eV": 4.31, "emission_width_at_300_K_eV": 0.72}}}}, "agreement": "The functionals r²SCAN, HSE06 and DD-RSH-CAM agree that this defect can turn positive (a donor level), but not on whether it can also turn negative (an acceptor level): in r²SCAN and HSE06 it is stable at a charge of +1 and 0; in DD-RSH-CAM at +1, 0 and −1. A level counts here however deep it is, and needn't dope the crystal. Further charges may be stable in each. The one level that can be compared is (+1/0): r²SCAN, HSE06 and DD-RSH-CAM put it 88%, 92% and 90% of the way up their gaps, and differ by 4% of the gap. These results aren't independent: the hybrids start from r²SCAN's structures and spins, or from each other's, and try no other charge, and r²SCAN takes HSE06's band edges.", "formation_energy_from_the_elements_in_mid_gap": {"about": "The guest comes from its element at 0 K, and any atom that it replaces returns to its own, so no compound limits their chemical potentials. The Fermi level is in the middle of HSE06's gap, and each method has its own lowest charge there. The elements have r²SCAN's structures and magnetic orders in each method, but for weak moments and moves worth under 0.05 eV, and any change that r²SCAN found in a larger supercell is added in each. Unless it's noted otherwise, the r²SCAN and rev-vdW-DF2 values are VASP's, shifted by our DFT code's difference from it on single points in r²SCAN. The HSE06 value comes from the same code and supercells as its levels, with no dispersion forces. The rev-vdW-DF2 value comes from single points in VASP on r²SCAN's structures and spins, at each charge within 0.5 eV of the lowest in r²SCAN. HSE06's and rev-vdW-DF2's formation energies haven't been checked against measurements. HSE06's value rests on elemental Hf, and a hybrid is poorly suited to a metal with partly filled d bands.", "r²SCAN": {"program": "VASP, shifted towards our DFT code", "charge": 1, "energy_eV": -1.47}, "HSE06": {"program": "our DFT code", "charge": 1, "energy_eV": -1.3, "by_charge_with_fermi_level_at_valence_band_top_eV": {"+1": -3.92, "0": 0.91}}, "rev-vdW-DF2": {"program": "VASP, shifted towards our DFT code", "charge": 1, "energy_eV": -1.21}, "agreement": {"on_the_sign": "they agree", "spread_eV": 0.26, "spread_as_percent_of_the_mean_size": 20}}, "explaining_quantities": {"about": "These are for the first supercell, and the charges that came out stable, except those whose energy is only an estimate. Each functional relaxes from the last one's structure, and stops once it's predicted to gain under 8 meV more (16 in r²SCAN, after its first step), so distances may be a few hundredths of an Å off its own minimum, or still the last one's. One k-point can split bonds that should be equal, by as much as 6% for a soft centre in a narrow gap, and so a splitting of that size doesn't show a real distortion. A guest's move off its site may be false too. Orbitals are Kohn–Sham ones at the supercell's one k-point, which misses the band edges, and count from that functional's own valence-band top with no correction for the cell's charge, so they aren't transition levels. The nearest atoms needn't all be bonded.", "host_band_edges_on_r²SCAN's_structure_with_the_mean_potentials_aligned": {"r²SCAN": {"valence_band_top_eV": 0.0, "conduction_band_bottom_eV": 4.48}, "HSE06": {"valence_band_top_eV": -0.63, "conduction_band_bottom_eV": 4.59}}, "host_static_permittivity_in_r²SCAN_principal_values": [8.0, 8.0, 9.3], "r²SCAN": {"moments_and_shares": "within VASP's atomic spheres", "nearest_atoms_of_the_replaced_atom_Å": {"N": [1.94, 1.94, 1.94, 1.95]}, "by_charge": {"+1": {"nearest_atoms_Å": {"N": [2.02, 2.03, 2.03, 2.05]}, "guest_off_its_site_Å": 0.06, "largest_move_of_a_host_atom_Å": 0.11, "the_cell's_moment_μB": 0, "highest_filled_orbital": {"eV": -0.25, "percent_on_the_guest": 1}, "lowest_empty_orbital": {"eV": 4.89, "percent_on_the_guest": 72}}, "0": {"nearest_atoms_Å": {"N": [2.03, 2.03, 2.11, 2.18]}, "guest_off_its_site_Å": 0.21, "largest_move_of_a_host_atom_Å": 0.18, "percent_of_the_trapped_carrier_on_the_guest": 77}}}, "HSE06": {"moments_and_shares": "Hirshfeld's and Voronoi's, in our DFT code", "nearest_atoms_of_the_replaced_atom_Å": {"N": [1.93, 1.93, 1.94, 1.95]}, "by_charge": {"+1": {"nearest_atoms_Å": {"N": [2.01, 2.02, 2.02, 2.04]}, "guest_off_its_site_Å": 0.07, "largest_move_of_a_host_atom_Å": 0.1, "the_cell's_moment_μB": 0, "highest_filled_orbital": {"eV": -0.26, "percent_on_the_guest": 0}, "lowest_empty_orbital": {"eV": 5.71, "percent_on_the_guest": 32}}, "0": {"nearest_atoms_Å": {"N": [2.03, 2.03, 2.09, 2.11]}, "guest_off_its_site_Å": 0.14, "largest_move_of_a_host_atom_Å": 0.18, "the_cell's_moment_μB": 1, "moment_on_the_guest_μB": 0.32, "highest_filled_orbital": {"eV": 4.09, "percent_on_the_guest": 26}, "lowest_empty_orbital": {"eV": 5.82, "percent_on_the_guest": 33}}}}, "DD-RSH-CAM": {"moments_and_shares": "Hirshfeld's and Voronoi's, in our DFT code", "nearest_atoms_of_the_replaced_atom_Å": {"N": [1.93, 1.93, 1.94, 1.95]}, "by_charge": {"+1": {"nearest_atoms_Å": {"N": [2.01, 2.02, 2.02, 2.04]}, "guest_off_its_site_Å": 0.06, "largest_move_of_a_host_atom_Å": 0.1, "the_cell's_moment_μB": 0, "highest_filled_orbital": {"eV": -0.28, "percent_on_the_guest": 0}, "lowest_empty_orbital": {"eV": 6.68, "percent_on_the_guest": 29}}, "0": {"nearest_atoms_Å": {"N": [2.03, 2.03, 2.09, 2.12]}, "guest_off_its_site_Å": 0.13, "largest_move_of_a_host_atom_Å": 0.18, "the_cell's_moment_μB": 1, "moment_on_the_guest_μB": 0.32, "highest_filled_orbital": {"eV": 4.3, "percent_on_the_guest": 26}, "lowest_empty_orbital": {"eV": 6.79, "percent_on_the_guest": 30}}, "-1": {"nearest_atoms_Å": {"N": [2.05, 2.06, 2.17, 2.2]}, "guest_off_its_site_Å": 0.28, "largest_move_of_a_host_atom_Å": 0.28, "the_cell's_moment_μB": 2, "moment_on_the_guest_μB": 0.74, "highest_filled_orbital": {"eV": 4.6, "percent_on_the_guest": 38}, "lowest_empty_orbital": {"eV": 6.96, "percent_on_the_guest": 8}}}}}, "structure": {"host": {"relaxed_in": "r²SCAN", "relaxed_by": "our DFT code", "cell": {"a": 10.019, "b": 6.231, "c": 7.364, "beta": 132.87}, "sites": [["Ga", "2a", 0, 0, 0], ["Al", "2a", 0.0854, 0, 0.6667], ["Al", "2a", 0.5012, 0, 0.0005], ["Al", "2a", 0.5827, 0, 0.666], ["Al", "4b", 0.2511, 0.2502, 0.5008], ["Al", "4b", 0.3348, 0.2494, 0.1681], ["N", "2a", 0.3109, 0, 0.0007], ["N", "2a", 0.3929, 0, 0.6667], ["N", "2a", 0.8052, 0, 1], ["N", "2a", 0.8928, 0, 0.6602], ["N", "4b", 0.0613, 0.2506, 0.5008], ["N", "4b", 0.1471, 0.2548, 0.1709]], "starting_structure": "an ordered model of a disordered alloy, made by putting other elements into a structure from the Materials Project or the Crystallography Open Database and relaxing it with the learned potential PET-OMat"}, "defect_in_r²SCAN": {"supercell_vectors_Å": [[-5.009, -6.231, -5.396], [5.009, -6.231, 5.396], [-5.01, -6.231, 5.398]], "the_16_nearest_atoms_from_the_guest_by_charge_Å": {"+1": [["N", 0.58, -1.67, 0.98], ["N", 0.58, 1.68, 0.98], ["N", 0.6, 0.0, -1.94], ["N", -2.05, 0.0, 0.01], ["N", 2.98, 0.0, 0.01], ["Al", 2.49, -1.59, 0.93], ["Al", 2.49, 1.6, 0.93], ["Al", 2.51, 0.0, -1.84], ["Al", -0.06, -1.58, -2.74], ["Al", -0.05, -3.17, 0.01], ["Al", -0.06, 1.59, -2.75], ["Al", -0.05, 3.17, 0.01], ["Al", -2.59, -1.58, 0.93], ["Al", -0.06, -1.59, 2.75], ["Al", -2.6, 0.0, -1.83], ["Al", -0.06, 1.59, 2.75]], "0": [["N", 0.48, -1.75, 0.92], ["N", 0.48, 1.75, 0.92], ["N", 0.48, 0.0, -2.06], ["N", -2.18, 0.0, -0.06], ["N", 2.84, 0.0, -0.07], ["Al", 2.36, -1.6, 0.87], ["Al", 2.36, 1.61, 0.87], ["Al", 2.35, 0.0, -1.93], ["Al", -0.2, 1.59, 2.66], ["Al", -0.2, -1.59, 2.66], ["Al", -0.19, -3.17, -0.07], ["Al", -0.19, 3.17, -0.07], ["Al", -0.2, -1.55, -2.81], ["Al", -0.2, 1.56, -2.8], ["Al", -2.71, -1.55, 0.85], ["Al", -2.7, 1.55, 0.85]]}}}, "notes": {"on all the methods": ["Charges from +1 to −3 were calculated, in a supercell of 64 atoms whose images lie 9.6 Å apart. There, at one mean-value k-point, away from Γ, VASP relaxed 36 defect structures with PBEsol, and then, with r²SCAN, the best at each charge that the defect held. A relaxation stops, often at its first step in the second functional, once it is predicted to gain under 4 meV more in the first or 8 meV in the second (16 after its first step), and that gain is counted. One that runs out of steps may have up to 50 meV left. The size correction (after Kumagai and Oba) uses a static permittivity of 8.0 to 9.3 by axis. Of the structures in PBEsol, 8 began from random distortions, at charges of +1 and 0. Where PBEsol left other forms near the best there, the lowest few were relaxed in r²SCAN too. Last, one in PBEsol began from the best structure of a nearby charge. That stage found no clearly lower state that is counted.", "Only the nearest neighbours are listed, so longer bonds may be left out.", "Every value leaves out spin–orbit coupling, which in r²SCAN hardly changes the host's gap. It is strong in the 5d shell of Hf, so any level or spin that involves that shell is less sure.", "The host was relaxed with its symmetry kept. On a coarser k-mesh that both codes took, VASP's gap with the supercell's PAW files differs from our DFT code's in HSE06 by −0.008 eV (−0.2%), and in DD-RSH-CAM by −0.045 eV (−0.7%). The conduction-band bottom is set by our DFT code's gap, so depths below it from VASP's cells would change by as much against VASP's own.", "DD-RSH-CAM's share of exact exchange comes from the electronic permittivity in r²SCAN, and wasn't made self-consistent. Fitted to the screening in the random-phase approximation on r²SCAN's bands, its inverse range is 1.44 Å⁻¹.", "The search can still miss a lower structure. In 91 settled defects of a random sample, twelve further random starting structures at each charge that they held lowered the least energy at some Fermi level by over 0.1 eV in 11, in r²SCAN's first supercell. The median of those falls was 0.4 eV (17% of the gap), and the largest 1.9 eV. Counting unstable charges too, 27 of 424 states fell by over 0.1 eV. This record's values include no such further random structures.", "To scale any error here, 0.1 eV is 1.9% of this crystal's gap in HSE06. The tests and other runs of ours that the methods' notes cite mostly used earlier builds of the programs."], "on r²SCAN": ["Aligned by the mean electrostatic potential, HSE06's valence-band top lies 0.63 eV below r²SCAN's, and its conduction-band bottom 0.11 eV above r²SCAN's, whose gap is 4.48 eV with the supercell's settings. Unless it is said below, a deep level stays put while those edges move, so its depth changes by that edge's shift.", "With r²SCAN, VASP also relaxed the states that are stable or nearly so in a larger supercell, of 128 atoms whose images lie 11.8 Å apart, and corrected them likewise. That changed their energies by +0.02 eV at +1, +0.02 eV at 0 and +0.04 eV at 0 with the electron trapped. The results include those changes, while the structures and the relaxation that follows a capture are the first cell's. Any other charge takes the change of the nearest one that was repeated without a trapped carrier. Counting from the valence-band top, the first cell alone gave (+1/0) at 4.56 eV.", "At the level (+1/0) the electron is localised on a single Hf (one with 5 N neighbours). Its energy is taken from the orbital that it fills, in the distorted cell with that orbital empty, since r²SCAN would spread it out, and moves with the conduction-band bottom from r²SCAN to HSE06. It isn't known whether the defect can turn negative, since no starting structure put a second electron into the first one's distortion.", "At a charge of +1, it has 4 N at 2.02 to 2.05 Å, where Ga had 4 N at 1.94 Å. At a charge of 0 the defect has the localised electron. 77% of its orbital is on one Hf. The Hf's 5 bonds to N, of 2.02 to 2.98 Å, change by between −0.14 and +0.13 Å.", "These energies put the crystal 2 meV per atom above its competing phases of other formulas, which is within the functional's error, so it is taken as level with them, which narrows the chemical potentials' range or fixes them.", "At a charge of 0 the defect can capture a hole from the valence-band top, which frees 4.58 eV. The atoms then move, by 2.0 amu^½ Å in mass-weighted distance, and give 0.72 eV to phonons, so the emission peaks at 3.86 eV. Of that relaxation, 0.24 eV is the correction for the cell's size, mostly for the ions' polarisation beyond it. The motion and its forces are only those within the cell. By the forces that set off that motion, the phonons' mean energy is 80 meV, and so the Huang–Rhys factor is 9.0. That makes the band 0.57 eV wide at half its height in the cold, and 0.59 eV at 300 K. The two states' parabolas cross 5.2 eV up, which is the classical barrier to capture without light. Any error in HSE06's gap passes into these energies. Stiff modes rule the phonons' mean energy, so the Huang–Rhys factor is a lower bound. This isn't the light of a transition within Hf's own d or f shells, which wasn't calculated. In our tests of an earlier version of this method in GaN, emission peaks were 0.15 to 0.9 eV too low, or 4 to 26% of its gap.", "Where Hf has a partly filled d or f shell, its levels are less sure, since r²SCAN misplaces such a shell.", "With the Fermi level at the valence-band top, the formation energy is 20.86 eV at a charge of −3. By these runs that charge is never stable, and in a larger cell the defect may not keep it.", "N₂ is taken as no richer than at 1000 K and 1 bar, and all else is at 0 K. With the Fermi level less than 1.46 eV above the valence-band top its energy is below zero, so it would form until it had pushed the Fermi level back.", "HSE06 often makes so wide a gap too narrow, by a few tenths of an eV or, in the widest, by over 2 eV, so levels may lie further from one edge or both than is given, and one just inside the true gap may be missed. The edges' error also passes into the formation energies of charged states, and of those with a shallow or localised carrier.", "The chemical potentials rest on energies at 0 K in r²SCAN, by our DFT code, of the elements, the host and any competing phases, each relaxed within its symmetry and searched for lower magnetic states in small cells. Those phases were picked from lists of known and predicted crystals by earlier calculations and learned potentials' estimates, so one may have been missed. Unmeasured cells that seem to be only the host with a little of the guest weren't counted."], "on HSE06": ["Our DFT code then relaxed the perfect cell and six of the defect's structures in HSE06, on the same lattice. The perfect cell's atoms moved by up to 0.01 Å, which gained 0.01 eV, and the defect's structures were given the same moves beforehand. The valence-band top and the gap of 5.23 eV are HSE06's by our DFT code for the crystal's own cell, whose atoms were relaxed likewise, but on a k-mesh and with its symmetry kept. That hardly changed the gap.", "At each structure's end our DFT code searched for a lower electronic state, with the net spin free. The atoms were held in that search, so it can miss a state that is lower only once they have moved. For the states that count it found none more than 0.03 eV lower.", "With r²SCAN, VASP also relaxed the states that are stable or nearly so in a larger supercell, of 128 atoms whose images lie 11.8 Å apart, and corrected them likewise. That changed their energies by +0.02 eV at +1 and +0.04 eV at 0. HSE06 wasn't run in that cell, and its energies at those charges are given the same changes. Any other charge takes the change of the nearest one that was repeated without a trapped carrier. Where its own electron is spread and not trapped, that state takes the change of the one without it.", "As the Fermi level rises through the gap, the defect's charge goes from +1 to 0. (+1/0) lies 4.82 eV above the valence-band top and 0.41 eV below the conduction-band bottom. No negative state was found to be stable in the gap (but no starting structure put a second electron into the first one's distortion).", "Counting from the valence-band top, the study from r²SCAN's energies, in the same gap, has (+1/0) at 4.58 eV. That study's energy at a charge of 0 isn't plain r²SCAN's, whose self-interaction tends to spread a carrier. The trapped electron's energy is taken from its orbital, as calculated in the same structure without that carrier.", "At a charge of +1, it has 4 N at 2.01 to 2.04 Å, where Ga had 4 N at 1.93 Å. At a charge of 0, with one unpaired electron and 32% of the atoms' spin on one Hf, it has 4 N at 2.03 to 2.11 Å, where Ga had 4 N at 1.93 Å.", "The defect's own relaxation in HSE06 gained 0.01 eV at +1, 0.01 eV at 0, 0.01 eV at −1, 0.01 eV at −2 and 0.01 eV at −3. With self-interaction taken out, the study in r²SCAN traps an electron 0.65 eV from the conduction-band bottom, at a charge of 0. Methods can differ by half an eV or more on such a carrier, even on one structure.", "At a charge of 0 the defect can capture a hole from the valence-band top, which frees 4.82 eV. The atoms then move, by 2.0 amu^½ Å in mass-weighted distance, and give 1.07 eV to phonons, so the emission peaks at 3.75 eV. Of that relaxation, 0.25 eV is the correction for the cell's size, mostly for the ions' polarisation beyond it. The motion and its forces are only those within the cell. By the forces that set off that motion, the phonons' mean energy is 74 meV, and so the Huang–Rhys factor is 14. That makes the band 0.66 eV wide at half its height in the cold, and 0.70 eV at 300 K. The two states' parabolas cross 3.3 eV up, which is the classical barrier to capture without light. Any error in HSE06's gap passes into these energies. Stiff modes rule the phonons' mean energy, so the Huang–Rhys factor is a lower bound. This isn't the light of a transition within Hf's own d or f shells, which wasn't calculated. This hybrid's light, as it's calculated here, wasn't checked against measurement.", "Where Hf has a partly filled d or f shell, its levels are less sure, since its starting structures and spins come from semilocal functionals, and a hybrid too can misplace such a shell.", "HSE06 often makes so wide a gap too narrow, by a few tenths of an eV or, in the widest, by over 2 eV, so levels may lie further from one edge or both than is given, and one just inside the true gap may be missed."], "on DD-RSH-CAM": ["Our DFT code then relaxed the perfect cell and eight of the defect's structures in DD-RSH-CAM, on the same lattice. The perfect cell's atoms moved by up to 0.01 Å, which gained 0.00 eV, and the defect's structures were given the same moves beforehand. The valence-band top and the gap of 5.99 eV are DD-RSH-CAM's by our DFT code for the crystal's own cell, whose atoms were relaxed likewise, but on a k-mesh and with its symmetry kept. That hardly changed the gap. DD-RSH-CAM's share of exact exchange falls from 100% at short range to 23% at long range, which is the inverse of the crystal's electronic permittivity, and is half way between at 0.3 Å.", "At each structure's end our DFT code searched for a lower electronic state, with the net spin free. The atoms were held in that search, so it can miss a state that is lower only once they have moved. For the states that count it found none more than 0.03 eV lower.", "With r²SCAN, VASP also relaxed the states that are stable or nearly so in a larger supercell, of 128 atoms whose images lie 11.8 Å apart, and corrected them likewise. That changed their energies by +0.02 eV at +1 and +0.04 eV at 0. DD-RSH-CAM wasn't run in that cell, and its energies at those charges are given the same changes. Any other charge takes the change of the nearest one that was repeated without a trapped carrier. Where its own electron is spread and not trapped, that state takes the change of the one without it.", "As the Fermi level rises through the gap, the defect's charge goes from +1 to 0, then −1. (+1/0) lies 5.41 eV above the valence-band top and 0.57 eV below the conduction-band bottom. (0/−1) lies 5.95 eV above the valence-band top and 0.04 eV below the conduction-band bottom.", "Counting from the valence-band top, the study from r²SCAN's energies, in HSE06's gap of 5.2 eV, has (+1/0) at 4.58 eV. That puts (+1/0) 0.65 eV below HSE06's conduction-band bottom. That study's energy at a charge of 0 isn't plain r²SCAN's, whose self-interaction tends to spread a carrier. The trapped electron's energy is taken from its orbital, as calculated in the same structure without that carrier.", "At a charge of +1, it has 4 N at 2.01 to 2.04 Å, where Ga had 4 N at 1.94 Å. At a charge of 0, with one unpaired electron and 32% of the atoms' spin on one Hf, it has 4 N at 2.03 to 2.12 Å, where Ga had 4 N at 1.94 Å. At a charge of −1, with two unpaired electrons and 37% of the atoms' spin on one Hf, it has 4 N at 2.05 to 2.20 Å, where Ga had 4 N at 1.94 Å, and lies 0.3 Å off the site.", "The defect's own relaxation in DD-RSH-CAM gained 0.01 eV at +1, 0.01 eV at 0, 0.02 eV at −1, 0.01 eV at −2 and 0.02 eV at −3. With self-interaction taken out, the study in r²SCAN traps an electron 0.65 eV from the conduction-band bottom, at a charge of 0. Methods can differ by half an eV or more on such a carrier, even on one structure.", "At a charge of 0 the defect can capture a hole from the valence-band top, which frees 5.41 eV. The atoms then move, by 2.0 amu^½ Å in mass-weighted distance, and give 1.10 eV to phonons, so the emission peaks at 4.31 eV. Of that relaxation, 0.25 eV is the correction for the cell's size, mostly for the ions' polarisation beyond it. The motion and its forces are only those within the cell. By the forces that set off that motion, the phonons' mean energy is 75 meV, and so the Huang–Rhys factor is 15. That makes the band 0.68 eV wide at half its height in the cold, and 0.72 eV at 300 K. The two states' parabolas cross 4.2 eV up, which is the classical barrier to capture without light. Any error in DD-RSH-CAM's gap passes into these energies. Stiff modes rule the phonons' mean energy, so the Huang–Rhys factor is a lower bound. This isn't the light of a transition within Hf's own d or f shells, which wasn't calculated. This hybrid's light, as it's calculated here, wasn't checked against measurement.", "Where Hf has a partly filled d or f shell, its levels are less sure, since its starting structures and spins come from semilocal functionals, and a hybrid too can misplace such a shell.", "No starting structure put a second electron into the first one's distortion, so a state with two may lie lower than any here, which would deepen its level or add one.", "The level (0/−1) lies so near the conduction-band bottom that the charge −1 may not be stable."]}, "run_times": ["HSE06 single point, with a search for lower states, in our DFT code, 2 runs (64 atoms): 99 to 123 s each on 8 vCPUs (AMD EPYC, Intel Xeon).", "HSE06 relaxation, with a search for lower states, in our DFT code, 7 runs (64 atoms): 53 to 575 s each on 8 vCPUs (AMD EPYC, Intel Xeon).", "HSE06 band edges of the host in our DFT code (16 atoms): 16 s on 16 vCPUs (AMD EPYC).", "HSE06 relaxation of the host's own cell in our DFT code (16 atoms): 155 s on 8 vCPUs (Intel Xeon).", "HSE06 band edges of the host in our DFT code (16 atoms): 84 s on 8 vCPUs (Intel Xeon).", "DD-RSH-CAM single point, with a search for lower states, in our DFT code, 2 runs (64 atoms): 120 to 124 s each on 8 vCPUs (AMD EPYC, Intel Xeon).", "DD-RSH-CAM relaxation, with a search for lower states, in our DFT code, 9 runs (64 atoms): 70 to 1,563 s each on 8 vCPUs (AMD EPYC, Intel Xeon).", "DD-RSH-CAM band edges of the host in our DFT code (16 atoms): 28 s on 16 vCPUs (AMD EPYC).", "DD-RSH-CAM relaxation of the host's own cell in our DFT code (16 atoms): 94 s on 8 vCPUs (AMD EPYC).", "DD-RSH-CAM band edges of the host in our DFT code (16 atoms): 79 s on 8 vCPUs (AMD EPYC).", "HSE06 single point of a reference in our DFT code, 2 runs (2 to 4 atoms): 38 to 78 s each on 8 vCPUs (AMD EPYC).", "r²SCAN single point, with a search for lower states, in our DFT code, 3 runs (64 atoms): 20 to 47 s each on 8 vCPUs (AMD EPYC, Intel Xeon).", "r²SCAN single point of a reference in our DFT code, 2 runs (2 to 4 atoms): 4 to 11 s each on 8 vCPUs (AMD EPYC)."]}